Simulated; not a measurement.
{"material": "amorphous Al₄₆Ge₂₄Mg₁₉Si₁₁ oxide", "family": "silicate glasses and oxynitrides", "design": {"base": "Al", "second": "Mg", "second_percent": 19, "third": "Si", "third_percent": 11, "fourth": "Ge", "fourth_percent": 24, "nitrogen": 0}, "nominal_atomic_percent": {"Al": 17.83, "Ge": 9.3, "Mg": 7.36, "O": 61.24, "Si": 4.26}, "method": "One cell of this glass, which learned potentials quenched from the melt and DFT then relaxed. One cell's values scatter about the glass's. Springs kept the hot anions from pairing. So fast a quench leaves more disorder than a real glass has, and the composition may really crystallise or unmix. VASP then calculated the cells in r²SCAN+rVV10 at one k-point, without spin. A cell counts as relaxed if no force is over 0.15 eV/Å. A learned potential proposes how the ions follow a strain or a field, and directions in which it slides are pinned. That can leave one cell's modulus a fifth too high. The moduli are Voigt's averages, an upper bound. Neighbours are counted within 1.32 times the cation's usual distance to its three nearest anions, and their means are over the cations. The mean bond length averages each kind of bond's median. The formation energy is from the elements' crystals and molecules, whose runs had their own cutoff and k-meshes, with no correction. The electrons' responses are plain r²SCAN's. The spectrum is of independent electrons on a finer mesh, with the empty bands raised by HSE06's shift. Tauc's line is fitted where α is 30,000 to 200,000 per cm, and no gap is given where it ends well below the cells' lowest transitions. The index is at 633 nm, from ε∞ in a finite field, with that spectrum's dispersion.", "check_against_measurements": {"summary": "Against measurements on dense films and bulk glasses of oxides and oxynitrides, this method's mean error, and its root-mean-square error in a change, were: density 1% low and 5% (45 cases); Young's modulus 18% low and 21% (29 cases); index 1% high and 3% (34 cases); dielectric constant κ 3% low and 37% (76 cases); Tauc gap 13% low and 23% (31 cases, and 1 with no value). Over amorphous materials of all sorts, they were 1% high and 2% for 50 bond lengths, and 1% high and 13% for 53 coordination numbers. No formation energy or thermal conductivity was compared.", "properties": {"density": {"bar": "met", "least_change_taken_as_resolved": "12%"}, "Young's modulus": {"bar": "missed, with an error in a change of 21% (23% among films), against a bar of 11% and 64% for predicting no change", "least_change_taken_as_resolved": "26%"}, "refractive index": {"bar": "missed, with an error in a change of 4.1% among films, against a bar of 3.5% and 19% for predicting no change", "least_change_taken_as_resolved": "7%"}, "dielectric constant κ": {"bar": "missed, with an error in a change of 37% (45% among films), against a bar of 15% and 90% for predicting no change", "least_change_taken_as_resolved": "57%"}, "Tauc gap": {"bar": "missed, with an error in a change of 23%, against a bar of 9% and 39% for predicting no change", "least_change_taken_as_resolved": "26%"}, "mean bond length": {"bar": "missed, with an error in a change of 2.7% among films, against a bar of 2% and 22% for predicting no change", "least_change_taken_as_resolved": "4%"}, "mean coordination number": {"bar": "missed, with an error in a change of 13% (15% among films), against a bar of 10% and 69% for predicting no change", "least_change_taken_as_resolved": "17%"}}}, "atoms_in_the_cell": {"Al": 18, "Ge": 9, "Mg": 7, "O": 62, "Si": 5}, "density_g_per_cm3": 3.308, "youngs_modulus_gpa": 103.274, "mean_coordination": 4.308, "mean_bond_length_angstrom": 1.806, "formation_energy_ev_per_atom": -2.752, "bulk_modulus_gpa": 83.667, "shear_modulus_gpa": 39.897, "failures": [], "structure_from_the_learned_potential": {"cubic_cell_side_angstrom": 10.703, "positions_angstrom": {"Al": [[8.774, 5.327, 5.71], [5.994, 0.135, 0.307], [3.183, 4.06, 4.613], [9.999, 7.56, 1.578], [9.192, 3.605, 9.357], [10.031, 6.528, 9.594], [9.814, 0.222, 1.927], [5.896, 9.156, 4.325], [7.23, 6.648, 8.006], [10.401, 10.56, 5.84], [5.839, 4.092, 2.726], [8.338, 8.134, 5.47], [3.285, 8.569, 2.638], [0.146, 5.538, 3.927], [3.31, 3.034, 0.177], [0.596, 5.322, 7.339], [6.927, 1.358, 3.184], [0.375, 8.812, 3.793]], "Ge": [[2.825, 5.244, 2.179], [3.144, 8.332, 5.616], [4.499, 5.523, 7.06], [0.893, 8.833, 7.944], [6.346, 2.946, 10.298], [1.886, 2.335, 6.575], [7.19, 0.183, 6.184], [0.48, 1.68, 0.26], [1.806, 8.335, 10.689]], "Mg": [[8.733, 0.519, 9.203], [1.824, 1.114, 3.508], [7.002, 7.438, 0.114], [3.227, 0.444, 9.278], [4.424, 0.366, 6.704], [6.298, 3.305, 5.869], [9.355, 2.377, 6.621]], "O": [[7.043, 1.305, 10.241], [1.928, 5.111, 3.891], [10.212, 4.286, 2.844], [7.429, 10.348, 8.046], [8.755, 5.978, 4.083], [8.319, 6.884, 9.394], [8.423, 1.007, 2.455], [10.569, 5.395, 5.725], [7.32, 7.977, 3.991], [1.573, 4.229, 1.305], [6.599, 9.356, 10.305], [4.379, 4.183, 5.905], [6.525, 0.132, 4.378], [2.934, 1.306, 7.468], [1.974, 1.986, 10.123], [0.37, 1.579, 6.265], [2.223, 8.316, 4.12], [6.398, 5.701, 2.918], [2.129, 9.194, 1.402], [1.718, 4.005, 7.108], [2.52, 2.453, 4.88], [3.513, 6.716, 6.185], [0.578, 1.328, 1.977], [10.145, 5.752, 0.597], [9.45, 2.157, 8.518], [6.1, 7.937, 8.157], [10.161, 3.227, 0.232], [8.2, 3.792, 6.112], [0.037, 7.937, 10.626], [4.182, 0.057, 0.317], [4.092, 4.335, 3.098], [0.5, 7.07, 8.117], [4.972, 8.559, 2.989], [3.679, 4.771, 0.454], [2.026, 9.129, 6.673], [8.232, 7.204, 1.678], [3.804, 5.285, 8.625], [8.802, 0.698, 5.814], [3.416, 2.175, 1.722], [5.398, 6.576, 10.438], [8.342, 6.779, 6.61], [9.927, 8.763, 5.209], [2.684, 7.016, 9.997], [7.504, 3.988, 9.518], [0.637, 10.525, 4.318], [6.052, 1.464, 6.575], [3.022, 6.899, 1.935], [4.669, 2.629, 9.81], [3.329, 10.643, 3.008], [6.292, 3.417, 1.239], [10.089, 9.238, 2.284], [6.998, 9.136, 5.977], [10.008, 0.391, 0.04], [4.81, 10.234, 8.452], [1.82, 9.501, 9.328], [6.217, 5.411, 7.217], [10.321, 9.925, 7.596], [4.484, 9.424, 5.54], [5.734, 0.735, 1.977], [0.186, 7.081, 3.05], [10.151, 4.938, 8.661], [6.376, 2.895, 3.893]], "Si": [[7.625, 6.653, 3.098], [4.068, 0.711, 1.834], [3.987, 6.019, 10.092], [10.652, 4.398, 1.334], [6.192, 9.439, 8.661]]}}, "structure_relaxed_by_dft": {"cubic_cell_side_angstrom": 10.702, "positions_angstrom": {"Al": [[8.777, 5.325, 5.72], [5.993, 0.138, 0.3], [3.182, 4.055, 4.602], [10.0, 7.556, 1.576], [9.196, 3.603, 9.351], [10.033, 6.528, 9.59], [9.819, 0.219, 1.933], [5.899, 9.152, 4.341], [7.227, 6.644, 8.007], [10.405, 10.558, 5.834], [5.842, 4.086, 2.727], [8.343, 8.131, 5.471], [3.279, 8.582, 2.65], [0.144, 5.536, 3.927], [3.304, 3.038, 0.177], [0.604, 5.337, 7.341], [6.927, 1.352, 3.186], [0.371, 8.81, 3.791]], "Ge": [[2.825, 5.249, 2.175], [3.141, 8.337, 5.62], [4.489, 5.517, 7.055], [0.889, 8.844, 7.955], [6.352, 2.95, 10.294], [1.889, 2.337, 6.577], [7.191, 0.181, 6.186], [0.479, 1.675, 0.252], [1.811, 8.34, 10.702]], "Mg": [[8.749, 0.501, 9.194], [1.82, 1.118, 3.508], [7.004, 7.432, 0.115], [3.23, 0.446, 9.276], [4.426, 0.383, 6.703], [6.3, 3.305, 5.868], [9.356, 2.367, 6.626]], "O": [[7.047, 1.303, 10.233], [1.923, 5.102, 3.884], [10.201, 4.289, 2.84], [7.43, 10.342, 8.045], [8.759, 5.978, 4.091], [8.319, 6.894, 9.392], [8.424, 1.002, 2.459], [10.572, 5.404, 5.726], [7.327, 7.981, 3.988], [1.568, 4.231, 1.298], [6.598, 9.351, 10.305], [4.378, 4.179, 5.895], [6.518, 0.132, 4.38], [2.938, 1.31, 7.476], [1.977, 1.994, 10.117], [0.373, 1.573, 6.265], [2.212, 8.317, 4.126], [6.399, 5.693, 2.938], [2.118, 9.207, 1.419], [1.718, 4.013, 7.098], [2.528, 2.444, 4.876], [3.498, 6.708, 6.175], [0.578, 1.331, 1.975], [10.142, 5.754, 0.592], [9.461, 2.148, 8.523], [6.092, 7.931, 8.152], [10.154, 3.224, 0.227], [8.202, 3.787, 6.121], [0.041, 7.934, 10.625], [4.18, 0.051, 0.318], [4.098, 4.334, 3.093], [0.503, 7.072, 8.121], [4.966, 8.549, 3.015], [3.671, 4.777, 0.453], [2.022, 9.14, 6.678], [8.232, 7.196, 1.678], [3.788, 5.274, 8.619], [8.807, 0.695, 5.811], [3.413, 2.177, 1.719], [5.409, 6.561, 10.417], [8.334, 6.778, 6.61], [9.935, 8.755, 5.219], [2.696, 7.03, 9.987], [7.51, 3.993, 9.503], [0.63, 10.525, 4.305], [6.056, 1.472, 6.579], [3.015, 6.913, 1.936], [4.671, 2.634, 9.819], [3.33, 10.637, 3.014], [6.319, 3.434, 1.237], [10.08, 9.231, 2.279], [6.996, 9.127, 5.975], [10.003, 0.381, 0.044], [4.812, 10.241, 8.448], [1.821, 9.512, 9.34], [6.211, 5.412, 7.218], [10.31, 9.937, 7.602], [4.484, 9.431, 5.552], [5.733, 0.742, 1.971], [0.184, 7.08, 3.05], [10.156, 4.937, 8.659], [6.378, 2.888, 3.893]], "Si": [[7.627, 6.651, 3.102], [4.066, 0.71, 1.835], [3.988, 6.015, 10.082], [10.645, 4.397, 1.327], [6.189, 9.434, 8.657]]}}, "run_times": ["melt and quench on the learned potential PET-MAD-S 1.6 (with VASP's single points, to correct its pressure), 6 runs (98 to 103 atoms): 4,463 to 5,760 s each on 4 vCPUs (AMD EPYC).", "r²SCAN+rVV10 relaxation in VASP, 6 runs (98 to 103 atoms): 301 to 964 s each on 16 vCPUs (AMD EPYC, Intel Xeon).", "r²SCAN response to a field in VASP, 4 runs (98 to 103 atoms): 778 to 1,243 s each on 16 vCPUs (AMD EPYC, Intel Xeon).", "r²SCAN+rVV10 force constants in VASP, 4 runs (98 to 103 atoms): 594 to 1,231 s each on 16 vCPUs (AMD EPYC, Intel Xeon).", "r²SCAN+rVV10 elastic constants in VASP, 6 runs (98 to 103 atoms): 946 to 1,913 s each on 16 vCPUs (AMD EPYC, Intel Xeon).", "HSE06 levels in VASP, 4 runs (98 to 103 atoms): 97 to 191 s each on 16 vCPUs (AMD EPYC, Intel Xeon).", "r²SCAN optical spectrum in VASP, 4 runs (98 to 103 atoms): 333 to 741 s each on 16 vCPUs (AMD EPYC, Intel Xeon)."]}